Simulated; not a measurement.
{"molecule": "BMeI2", "what": "The cross section and rate for the ionisation of diiodo(methyl)borane by electrons, with its polarisability, in the gas", "formula": "CH3BI2", "ligands": {"Me": "methyl"}, "about": "Each species is calculated as one molecule in vacuum, in its lowest form found. Molecules are chosen to fill series, and some have never been made.", "series": ["The ions of MMeI2, in the gas", "The ions of BI2X, in the gas", "The ions of BMeX2, in the gas", "The ions of BMe₃₋ₙIₙ, in the gas", "The ions of BMeIₙ, in the gas"], "method": {"structure": "The lowest form found of the neutral, a singlet, from starts that the learned potential OrbMol-v2 proposed. It was relaxed in ωB97X-D3(BJ), in PySCF.", "cross_section": "The binary-encounter-Bethe (BEB) model of Kim and Rudd (Phys. Rev. A 50, 3954), a formula with no fitted constant, on the binding and kinetic energies of Hartree–Fock orbitals from PySCF 2.15.1. Those are in def2-TZVP. The level with the largest share (92%) of the orbital that ωB97X-D3(BJ)'s ion lacks is moved to ωB97M-V's vertical ionisation energy, as is any that lies above that, and the others keep Hartree–Fock's energies, which are often too deep. The rates depend strongly on those levels, so they're rougher than the peak. It's the total over all the ions that a collision gives, but leaves out excitation followed by autoionisation. Orbitals of like energies are listed together. Atoms beyond Ne have that basis uncontracted, and SBKJC core potentials, after Huo and Kim (Chem. Phys. Lett. 319, 576). Ionisation from those cores is left out.", "on_G₀W₀'s_levels": "The same sum, on ωB97X-D3(BJ)'s orbitals in that basis, with their binding energies from PySCF's G₀W₀ (density-fitted, by analytic continuation), and with no level moved. Each estimates a band of the photoelectron spectrum, without spin–orbit coupling, though beyond about 20 eV a real band often breaks up into satellites. Levels that DFT puts deeper than 40 eV only keep DFT's energies, and are marked so. A level's make-up is Löwdin's, in the free atoms' orbitals.", "dipole_and_polarisability": "ωB97M-V without its VV10 term, in PySCF, with all electrons in x2c-TZVPPall and diffuse functions. The polarisability is the electronic part alone, from the dipole in small static fields."}, "checks_against_measurements": ["On 13 measured peak cross sections of main-group molecules (etchants, CO2 and halides of Si, Ga, Ge and Sn), BEB on Hartree–Fock's levels is off by a mean of 1.54 Å² (20.6%), and it misses the limits that were set beforehand (20% in values, 50% in their differences, and 85% of those with the right sign). Its mean signed error is -9.8%, and its largest is 3.71 Å². Its differences between related molecules are 38% off, and 10 of the 11 that are clearly not zero have the right sign. On those 13, BEB on G₀W₀'s levels is off by 22.7%, and misses the limits too. On 7 more (alcohols, oxides of nitrogen and C2H2), which are too few to judge, the two are off by 12.5% and 20.6%, or 16.1% and 19.5% with a rough value for SiMe4.", "The rates, and the cross sections away from the peak, aren't checked.", "On 240 measured photoelectron bands up to 20 eV, of 50 small closed-shell molecules with no metal (matched in order), G₀W₀ is off by a mean of 0.24 eV (1.6%) and at most 1.0 eV, which passes the limit of 3% that was set beforehand. On 58 measured first bands of closed shells, many with heavy atoms, G₀W₀ is off by a mean of 0.15 eV (1.3%) and at most 0.5 eV, which passes the limit of 3% that was set beforehand. Radicals' aren't checked.", "On 16 measured polarisabilities (of hydrides, halides, three metallocenes and OsO4), ωB97M-V is off by a mean of 0.31 Å³ (3.6%), which passes the limit of 6% that was set beforehand, as do its trends. It had no case like this one, so this counts as unchecked."], "vertical_ionisation_energy_eV": {"ωB97M-V": 9.31, "PBE0-D3(BJ)": 9.05, "r²SCAN-D4": 8.94, "B2GP-PLYP-D3(BJ)": 9.17, "CCSD(T)": 9.3}, "Hartree–Fock_orbitals_[binding_eV,kinetic_eV,electrons]": [[9.8, 14.5, 2, "moved to the ionisation energy"], [10.1, 13.3, 2], [10.5, 15.4, 2], [11.2, 12.8, 2], [12.2, 18.5, 2], [13.8, 21.8, 2], [15.7, 24.7, 2], [16.1, 24.2, 2], [17.0, 26.4, 2], [24.4, 11.0, 2], [25.1, 16.9, 2], [27.1, 28.6, 2], [209.8, 296.9, 2], [305.5, 435.8, 2]], "BEB_cross_section_Å²": {"10 eV": 0.162, "12 eV": 1.39, "15 eV": 3.87, "20 eV": 7.6, "30 eV": 12.0, "50 eV": 14.7, "70 eV": 14.7, "100 eV": 13.6, "200 eV": 10.1, "500 eV": 5.58, "1000 eV": 3.31}, "its_peak": {"eV": 58, "Å²": 14.9}, "BEB_rate_coefficient_for_Maxwellian_electrons_m³_per_s": {"kT = 2 eV": {"value": 6.7e-16, "with_the_methods'_highest_and_lowest_ionisation_energies": [6.7e-16, 7.5e-16]}, "kT = 3 eV": {"value": 4.9e-15, "with_the_methods'_highest_and_lowest_ionisation_energies": [4.9e-15, 5.3e-15]}, "kT = 5 eV": {"value": 2.8e-14, "with_the_methods'_highest_and_lowest_ionisation_energies": [2.8e-14, 2.9e-14]}, "kT = 10 eV": {"value": 1.3e-13, "with_the_methods'_highest_and_lowest_ionisation_energies": [1.3e-13, 1.3e-13]}}, "on_G₀W₀'s_levels": {"G₀W₀_levels_[binding_eV,kinetic_eV,electrons,make-up]": [[9.5, 14.7, 2, "99% I 5p"], [9.9, 13.5, 2, "100% I 5p"], [10.1, 16.3, 2, "91% I 5p"], [10.8, 13.6, 2, "79% I 5p"], [11.7, 19.4, 2, "63% I 5p"], [12.9, 22.7, 2, "36% I 5p, 28% C 2p"], [14.9, 24.4, 4, "54% C 2p, 30% H 1s"], [15.7, 26.1, 2, "27% I 5p, 27% C 2p"], [21.1, 11.2, 2, "79% I 5s, 20% B 2p"], [22.0, 23.9, 2, "38% I 5s, 26% C 2s"], [23.3, 22.3, 2, "36% I 5s, 24% C 2s"], [189.1, 296.5, 2, "99% B 1s", "DFT's"], [279.5, 435.4, 2, "99% C 1s", "DFT's"]], "BEB_cross_section_Å²": {"10 eV": 0.139, "12 eV": 1.59, "15 eV": 4.26, "20 eV": 8.32, "30 eV": 13.1, "50 eV": 16.0, "70 eV": 15.9, "100 eV": 14.6, "200 eV": 10.7, "500 eV": 5.95, "1000 eV": 3.52}, "its_peak": {"eV": 58, "Å²": 16.1}, "BEB_rate_coefficient_for_Maxwellian_electrons_m³_per_s": {"kT = 2 eV": 7.5e-16, "kT = 3 eV": 5.5e-15, "kT = 5 eV": 3.1e-14, "kT = 10 eV": 1.4e-13}, "agreement": "Its first level, at 9.49 eV, is within 1% of ωB97M-V's vertical ionisation energy without its spin–orbit shift. Its peak is 8% above that on Hartree–Fock's levels, and its rate at kT = 3 eV is 11% above theirs."}, "in_ωB97M-V": {"dipole_moment_D": 1.25, "mean_polarisability_Å³": 14.4}, "atoms_in_ωB97X-D3(BJ)_Å": "B 0.000 0.000 0.000; C -0.078 -1.213 -0.969; H -0.858 -1.090 -1.724; H 0.876 -1.441 -1.446; H -0.361 -2.085 -0.365; I 1.828 0.580 0.886; I -1.744 1.070 0.534", "run_times": ["ωB97X-D3(BJ) relaxations of a neutral species, with its vibrations, and its single points in four functionals and with spin–orbit coupling, and its ions at that structure, its Hartree–Fock orbitals and its dipole in small fields, in PySCF (7 atoms): 439 s on 8 vCPUs (AMD EPYC).", "ωB97X-D3(BJ) single points of a neutral and its cation, with the neutral's Hartree–Fock orbitals and G0W0 levels, in PySCF (7 atoms): 39 s on 4 vCPUs (AMD EPYC)."]}